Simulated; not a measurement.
{"material": "amorphous Al₀.₇Ta₀.₃O₁.₈ on monolayer MoTe₂", "family": "amorphous insulators on monolayer channels", "design": {"channel": "MoTe2", "host": "Al", "guest": "Ta", "share": 0.3, "nitrogen": 0}, "what": "one cell of amorphous Al₀.₇Ta₀.₃O₁.₈", "formula": "Al28Ta12O72", "method": "Quenched from the melt with the learned potential PET-MAD, which also gave the vibrations, and relaxed with its cell in r²SCAN (our DFT code). The gap with vibrations is from one snapshot, so its difference from the gap at rest is noisy. A gap is at Γ. It passes over one filled level for every 20 anions, and up to as many empty ones that are spread over fewer than ten atoms. The number of empty levels that are passed over is 4 in r²SCAN, 4 in HSE06, and in dielectric-dependent PBE0 4 at rest and 3 in the snapshot. So those four gaps may not all end on the same level. With 3 empty levels passed over in each, and the same filled ones, the gaps would be 4.39, 5.59, 7.04 and 6.62 eV. Our DFT code is version 0.2.0, and VASP is version 6.6.1, in our patched build r10. PET-MAD gives forces in two ways, as the gradient of its energy and by a quicker direct prediction, which needn't agree with it. This cell was quenched with the gradient, and the glasses in the method's own check against measurements with the direct forces. The optical permittivity is from r²SCAN in VASP.", "check_against_measurements": {"summary": "This method failed its check, against 20 barriers for holes by photoemission on MoS₂ and WS₂ of one or more layers. A change of insulator was 1.31 eV off (root mean square), where 0.5 was allowed and predicting no change gives 1.28. The values were 1.0 eV off, and the worst, one each of TiO₂ and ZnO, 2.5 eV. Three changes of channel on silica were 0.95 eV off, against 0.57. Six conduction edges by internal photoemission were from 0.4 eV too low to 1.4 eV too high. These figures are from before hydrogen was tethered to the anions in the melt. The channel's gap, which the barrier for electrons subtracts, is unchecked, as are the density, the permittivity and the bonds.", "properties": {}}, "caveats": ["By our own rule, a cell is partly crystallised if its cations' strongest Bragg peak is over half a perfect crystal's. Glassy ones have 0.15 to 0.4 of it, and some lie between.", "The hybrid's gaps of these glasses can miss those of real films by about 2 eV either way. Silica's is 9.9 eV against a measured 8.9 (Afanas'ev and Stesmans, 2000)."], "quench_ps": 13.8, "partly_crystallised": false, "density_g_cm3": 4.805, "optical_permittivity_zz": 3.159, "gap_ev": {"r2scan": 4.548, "hse06": 5.716, "dielectric_dependent_pbe0": 7.146, "dielectric_dependent_pbe0_with_vibrations": 6.621}, "cations": {"Al": {"anions_around": 4.393, "median_bond_angstrom": 1.8}, "Ta": {"anions_around": 5.833, "median_bond_angstrom": 1.989}}, "largest_force_left_ev_angstrom": 0.052, "structure_from_learned_potential": {"lattice_angstrom": [[11.262, 0.0, 0.0], [0.0, 11.262, 0.0], [0.0, 0.0, 11.262]], "sites_fractional": [["O", 0.4558, 0.4413, 0.4354], ["Al", 0.864, 0.9641, 0.9966], ["Al", 0.6687, 0.214, 0.252], ["Al", 0.1608, 0.3354, 0.3026], ["Al", 0.9497, 0.1558, 0.2077], ["O", 0.4365, 0.4439, 0.1951], ["O", 0.5502, 0.0689, 0.681], ["O", 0.2601, 0.1377, 0.037], ["Al", 0.7927, 0.2863, 0.8531], ["O", 0.3499, 0.8359, 0.0582], ["O", 0.372, 0.6595, 0.4463], ["Ta", 0.9562, 0.0567, 0.7089], ["Al", 0.5341, 0.3355, 0.8569], ["O", 0.0337, 0.3634, 0.3976], ["O", 0.8714, 0.367, 0.9598], ["O", 0.2398, 0.4558, 0.3872], ["O", 0.2684, 0.6444, 0.2095], ["O", 0.934, 0.7486, 0.2877], ["O", 0.7864, 0.8938, 0.3936], ["Al", 0.2651, 0.8004, 0.1908], ["Ta", 0.3635, 0.5501, 0.3045], ["Ta", 0.8152, 0.7918, 0.7641], ["Al", 0.7838, 0.7296, 0.3762], ["Al", 0.4221, 0.7512, 0.9443], ["O", 0.5577, 0.8719, 0.2358], ["O", 0.2502, 0.7472, 0.6501], ["Ta", 0.7762, 0.4856, 0.6174], ["O", 0.1141, 0.5235, 0.9384], ["O", 0.6629, 0.3383, 0.1504], ["Al", 0.616, 0.0929, 0.9959], ["O", 0.642, 0.7317, 0.4491], ["Al", 0.1964, 0.992, 0.746], ["O", 0.9019, 0.8138, 0.0404], ["O", 0.3459, 0.1728, 0.7924], ["O", 0.3381, 0.848, 0.3221], ["O", 0.5045, 0.9937, 0.4093], ["Ta", 0.546, 0.1117, 0.5207], ["O", 0.3309, 0.5178, 0.6259], ["Ta", 0.8478, 0.0349, 0.4418], ["O", 0.7138, 0.9808, 0.9789], ["Al", 0.9715, 0.5058, 0.4426], ["O", 0.8757, 0.9589, 0.5928], ["Al", 0.5877, 0.7363, 0.1712], ["Al", 0.6152, 0.7347, 0.605], ["O", 0.9756, 0.017, 0.329], ["O", 0.967, 0.154, 0.5526], ["O", 0.5207, 0.6145, 0.6481], ["O", 0.4727, 0.8136, 0.5669], ["Al", 0.2482, 0.145, 0.1934], ["Al", 0.3357, 0.9976, 0.0231], ["O", 0.6846, 0.8503, 0.6873], ["O", 0.8608, 0.1703, 0.7796], ["O", 0.132, 0.8719, 0.194], ["O", 0.1221, 0.5648, 0.6924], ["O", 0.5528, 0.2186, 0.3604], ["Al", 0.0327, 0.2938, 0.5435], ["O", 0.1818, 0.3298, 0.5906], ["O", 0.5545, 0.6954, 0.0234], ["O", 0.9833, 0.5595, 0.1198], ["O", 0.7311, 0.7109, 0.2238], ["O", 0.2724, 0.3754, 0.8108], ["O", 0.3037, 0.2492, 0.3016], ["O", 0.7077, 0.1234, 0.5073], ["O", 0.1252, 0.2898, 0.9564], ["O", 0.6474, 0.4277, 0.5442], ["O", 0.1624, 0.4057, 0.1642], ["O", 0.7562, 0.6892, 0.8791], ["Al", 0.4953, 0.4679, 0.5901], ["Al", 0.33, 0.2861, 0.6804], ["Al", 0.2796, 0.2472, 0.9233], ["O", 0.0789, 0.8299, 0.4592], ["O", 0.104, 0.1172, 0.7541], ["O", 0.0823, 0.9059, 0.6882], ["O", 0.4995, 0.662, 0.2744], ["O", 0.4739, 0.0433, 0.9513], ["O", 0.3235, 0.9869, 0.6566], ["Al", 0.4197, 0.2982, 0.3929], ["Ta", 0.8826, 0.6857, 0.1372], ["Al", 0.0383, 0.8711, 0.3131], ["Ta", 0.2235, 0.5344, 0.8179], ["O", 0.9474, 0.7246, 0.687], ["O", 0.745, 0.6433, 0.6532], ["O", 0.5833, 0.4626, 0.9478], ["O", 0.9252, 0.0755, 0.0792], ["O", 0.8081, 0.1617, 0.3006], ["O", 0.3405, 0.6356, 0.8802], ["O", 0.2754, 0.9621, 0.8769], ["O", 0.9241, 0.3249, 0.1662], ["O", 0.0892, 0.5954, 0.4868], ["O", 0.3599, 0.0328, 0.1883], ["Al", 0.5021, 0.0148, 0.2439], ["Al", 0.3813, 0.6796, 0.6055], ["Al", 0.6641, 0.5963, 0.9618], ["Ta", 0.4321, 0.9924, 0.7808], ["O", 0.43, 0.3068, 0.9782], ["O", 0.894, 0.9329, 0.8336], ["O", 0.7499, 0.4045, 0.7591], ["O", 0.9303, 0.4158, 0.5782], ["O", 0.7626, 0.553, 0.0766], ["O", 0.6487, 0.2296, 0.9056], ["Al", 0.198, 0.489, 0.5457], ["Al", 0.5201, 0.3889, 0.0803], ["O", 0.4818, 0.3587, 0.7113], ["O", 0.5948, 0.1109, 0.157], ["Al", 0.8017, 0.3986, 0.097], ["Ta", 0.093, 0.7492, 0.6007], ["Ta", 0.4749, 0.7986, 0.3947], ["Ta", 0.0499, 0.4008, 0.0462], ["O", 0.8387, 0.583, 0.4342], ["O", 0.1048, 0.1889, 0.2406], ["O", 0.4094, 0.2243, 0.5383], ["O", 0.4724, 0.8372, 0.8241]]}, "structure_after_r2scan": {"lattice_angstrom": [[11.474, 0.081, 0.015], [0.081, 11.023, 0.131], [0.015, 0.131, 11.147]], "sites_fractional": [["O", 0.4655, 0.443, 0.4287], ["Al", 0.86, 0.9646, 0.9962], ["Al", 0.6694, 0.2156, 0.2489], ["Al", 0.1605, 0.3316, 0.2989], ["Al", 0.9496, 0.1557, 0.2072], ["O", 0.4354, 0.4385, 0.1952], ["O", 0.5449, 0.0711, 0.6819], ["O", 0.2605, 0.1406, 0.0358], ["Al", 0.7943, 0.2901, 0.8552], ["O", 0.3531, 0.836, 0.0637], ["O", 0.3668, 0.6588, 0.448], ["Ta", 0.9553, 0.0557, 0.7141], ["Al", 0.5404, 0.3399, 0.8565], ["O", 0.0386, 0.3628, 0.3972], ["O", 0.8739, 0.3728, 0.958], ["O", 0.2494, 0.4449, 0.3853], ["O", 0.2653, 0.6455, 0.2111], ["O", 0.9316, 0.7518, 0.2944], ["O", 0.7818, 0.895, 0.403], ["Al", 0.2638, 0.8045, 0.1939], ["Ta", 0.3661, 0.5515, 0.3033], ["Ta", 0.8118, 0.7977, 0.7474], ["Al", 0.7776, 0.7318, 0.3802], ["Al", 0.4241, 0.7494, 0.95], ["O", 0.5554, 0.879, 0.2411], ["O", 0.2523, 0.7185, 0.6824], ["Ta", 0.7777, 0.4869, 0.6098], ["O", 0.1159, 0.5343, 0.9292], ["O", 0.6666, 0.3448, 0.1495], ["Al", 0.6156, 0.0904, 0.9928], ["O", 0.6347, 0.7314, 0.4489], ["Al", 0.1941, 0.9821, 0.7513], ["O", 0.9075, 0.8153, 0.0418], ["O", 0.3413, 0.1758, 0.7894], ["O", 0.3344, 0.8527, 0.325], ["O", 0.5012, 0.994, 0.4165], ["Ta", 0.5442, 0.1173, 0.5208], ["O", 0.3314, 0.5006, 0.6196], ["Ta", 0.8446, 0.0371, 0.4462], ["O", 0.7121, 0.9745, 0.9805], ["Al", 0.9733, 0.5062, 0.4408], ["O", 0.8742, 0.9518, 0.6017], ["Al", 0.5896, 0.7435, 0.1737], ["Al", 0.607, 0.7336, 0.6065], ["O", 0.9699, 0.0157, 0.3329], ["O", 0.9641, 0.1501, 0.5526], ["O", 0.5186, 0.6057, 0.6482], ["O", 0.4642, 0.8099, 0.5711], ["Al", 0.2457, 0.1403, 0.1934], ["Al", 0.3417, 0.0005, 0.0249], ["O", 0.6758, 0.8549, 0.6806], ["O", 0.8647, 0.1744, 0.7821], ["O", 0.1326, 0.8785, 0.1998], ["O", 0.1166, 0.5546, 0.6821], ["O", 0.5449, 0.2141, 0.3488], ["Al", 0.0342, 0.2902, 0.5455], ["O", 0.1793, 0.3227, 0.5927], ["O", 0.5596, 0.7011, 0.0258], ["O", 0.9839, 0.561, 0.1219], ["O", 0.7305, 0.7155, 0.2268], ["O", 0.279, 0.3864, 0.8132], ["O", 0.2994, 0.2421, 0.3007], ["O", 0.7042, 0.127, 0.5076], ["O", 0.1266, 0.2944, 0.9472], ["O", 0.6538, 0.4222, 0.5388], ["O", 0.1599, 0.4044, 0.1579], ["O", 0.7576, 0.6989, 0.8724], ["Al", 0.5035, 0.4597, 0.5839], ["Al", 0.3317, 0.2979, 0.6789], ["Al", 0.2826, 0.2533, 0.9214], ["O", 0.0861, 0.8268, 0.4663], ["O", 0.1013, 0.1091, 0.7562], ["O", 0.0851, 0.8883, 0.7012], ["O", 0.4964, 0.6653, 0.2722], ["O", 0.4753, 0.0436, 0.9495], ["O", 0.3163, 0.9818, 0.6572], ["Al", 0.414, 0.3027, 0.383], ["Ta", 0.8829, 0.688, 0.1424], ["Al", 0.0392, 0.8691, 0.3195], ["Ta", 0.2285, 0.5488, 0.8106], ["O", 0.941, 0.7161, 0.6698], ["O", 0.7396, 0.6462, 0.649], ["O", 0.5879, 0.4689, 0.946], ["O", 0.9186, 0.0781, 0.0776], ["O", 0.8064, 0.1633, 0.3016], ["O", 0.3461, 0.6285, 0.8959], ["O", 0.2769, 0.9613, 0.8817], ["O", 0.9267, 0.3244, 0.1658], ["O", 0.0935, 0.592, 0.4756], ["O", 0.3654, 0.0359, 0.1882], ["Al", 0.5035, 0.0279, 0.2494], ["Al", 0.3799, 0.6712, 0.6077], ["Al", 0.6687, 0.6043, 0.96], ["Ta", 0.4259, 0.9933, 0.779], ["O", 0.4366, 0.3087, 0.9761], ["O", 0.8907, 0.9311, 0.8339], ["O", 0.7506, 0.4082, 0.7567], ["O", 0.9308, 0.4128, 0.5771], ["O", 0.7663, 0.559, 0.0762], ["O", 0.6538, 0.2305, 0.9059], ["Al", 0.1973, 0.4815, 0.5407], ["Al", 0.5232, 0.3917, 0.0787], ["O", 0.4891, 0.3538, 0.71], ["O", 0.5987, 0.1134, 0.1529], ["Al", 0.8059, 0.4017, 0.0978], ["Ta", 0.0935, 0.7366, 0.6085], ["Ta", 0.4699, 0.8021, 0.3959], ["Ta", 0.0508, 0.4051, 0.0375], ["O", 0.8386, 0.5823, 0.437], ["O", 0.1036, 0.1835, 0.2392], ["O", 0.4098, 0.2324, 0.5348], ["O", 0.4706, 0.8347, 0.8242]]}, "run_times": ["r²SCAN and HSE06 on the channel in our DFT code, 2 runs (3 to 12 atoms): 17 to 235 s each on 16 vCPUs (AMD EPYC, Intel Xeon).", "melt and quench of the film with PET-MAD, 16 runs (163 atoms): 2,739 to 3,248 s each on 4 vCPUs (AMD EPYC).", "relaxation of the sheet on the film with PET-MAD and D3, 16 runs (199 atoms): 315 to 907 s each on 4 vCPUs (AMD EPYC, Intel Xeon).", "r²SCAN+rVV10 relaxation of the stack in our DFT code, 16 runs (199 atoms): 102 to 354 s each on 16 vCPUs (AMD EPYC, Intel Xeon).", "melt, quench and vibrations of the glass with PET-MAD, on its energy's gradient, 6 runs (112 atoms): 3,404 to 3,529 s each on 4 vCPUs (AMD EPYC).", "r²SCAN relaxation of the glass in our DFT code, 6 runs (112 atoms): 133 to 341 s each on 16 vCPUs (AMD EPYC, Intel Xeon).", "levels of the glass in our DFT code, once with HSE06 and twice with dielectric-dependent PBE0, 6 runs (112 atoms): 190 to 817 s each on 16 vCPUs (AMD EPYC, Intel Xeon)."]}